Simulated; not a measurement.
{"formula": "NSe2", "space_group": "P1", "property": "Pockels effect", "method": {"name": "r²SCAN perturbation theory for χ⁽²⁾, the Raman tensors and the Born charges, and r²SCAN+rVV10 finite displacements for the vibrations at Γ, in a clamped cell at 0 K and at low optical frequency", "program": "The DFT code, with our own scripts for combining those by Veithen, Gonze and Ghosez's formula", "known_error": "In our tests on three crystals whose gaps in r²SCAN are under 1.5 eV, CdSe's r was 0.9 times the measured one, GaAs's 1.4 times, and CuCl's had the wrong sign."}, "notes": ["r is in Voigt's notation, with x along a, y along b and z normal to both. Symmetry gives the entries that aren't listed, and all change sign in the inverted crystal.", "Each largest value is over all polarisations of the light and directions of the field. The field's sense, which isn't given, is the one that makes r positive, and its parts' signs follow that.", "A field E changes the refractive index n by −n³rE/2.", "The electrons' and the ions' parts are given for the six largest entries only.", "The remaining notes are on the crystal's structure and ground state.", "The gap in r²SCAN+rVV10 is typically 20 to 30% too narrow, by our tests."], "caution": "The crystal's structure or ground state is in some doubt; see the notes after the results.", "structure": {"cell": {"a": 4.513, "b": 5.789, "c": 7.069, "alpha": 68.32, "beta": 78.97, "gamma": 90.04}, "sites": [["N", "1a", 0, 0, 0], ["N", "1a", 0.2155, 0.1086, 0.9667], ["Se", "1a", 0.3373, 0.0648, 0.4414], ["Se", "1a", 0.5075, 0.734, 0.6882], ["Se", "1a", 0.6919, 0.4179, 0.2838], ["Se", "1a", 0.8654, 0.5264, 0.5298]], "relaxed_in": "r²SCAN+rVV10", "starting_structure": "a calculated one from the Open Quantum Materials Database"}, "values": {"largest_r_pm_per_V": 12.0, "largest_n3r_pm_per_V": 188, "largest_n3r_over_the_permittivity_along_the_field_pm_per_V": 31.7, "of_the_largest_r": {"light_polarised": "at θ = 78° from z and φ = 142° from x", "field": "at θ = 79° from z and φ = 124° from x", "electrons_part_pm_per_V": 11.2, "ions_part_pm_per_V": 0.87, "clamped_permittivity_along_the_field": 6.87, "vibrations_that_give_most": [{"frequency_cm-1": 52, "part_pm_per_V": 0.85, "kinetic_energy": "87% on Se and 13% on N"}, {"frequency_cm-1": 122, "part_pm_per_V": 0.55, "kinetic_energy": "82% on Se and 18% on N"}, {"frequency_cm-1": 103, "part_pm_per_V": -0.32, "kinetic_energy": "80% on Se and 20% on N"}]}, "of_the_largest_n3r": {"light_polarised": "at θ = 87° from z and φ = −112° from x", "field": "at θ = 81° from z and φ = −120° from x", "refractive_index": 2.684, "r_pm_per_V": 9.73, "electrons_part_pm_per_V": 7.78, "ions_part_pm_per_V": 1.95, "vibrations_that_give_most": [{"frequency_cm-1": 52, "part_pm_per_V": 1.47, "kinetic_energy": "87% on Se and 13% on N"}, {"frequency_cm-1": 122, "part_pm_per_V": 0.35, "kinetic_energy": "82% on Se and 18% on N"}]}, "of_the_largest_n3r_over_the_permittivity": {"light_polarised": "at θ = 86° from z and φ = −119° from x", "field": "at θ = 49° from z and φ = −149° from x", "refractive_index": 2.602, "r_pm_per_V": 8.32, "electrons_part_pm_per_V": 6.65, "ions_part_pm_per_V": 1.67, "clamped_permittivity_along_the_field": 4.61, "vibrations_that_give_most": [{"frequency_cm-1": 122, "part_pm_per_V": 0.66, "kinetic_energy": "82% on Se and 18% on N"}, {"frequency_cm-1": 52, "part_pm_per_V": 0.59, "kinetic_energy": "87% on Se and 13% on N"}]}, "r_pm_per_V": {"r12": 10.2, "r22": 7.95, "r61": 6.73, "r32": 3.99, "r52": -2.18, "r63": -2.0, "r43": 1.22, "r33": -1.18, "r41": -1.08, "r31": -0.81, "r53": -0.6, "r51": -0.27, "r42": -0.21, "r11": -0.16, "r13": -0.12, "r62": -0.1, "r23": -0.04, "r21": -0.02}, "electrons_parts_pm_per_V": {"r12": 10.8, "r22": 5.61, "r61": 6.25, "r32": 2.76, "r52": -2.02, "r63": -0.68}, "ions_parts_pm_per_V": {"r12": -0.64, "r22": 2.34, "r61": 0.48, "r32": 1.23, "r52": -0.16, "r63": -1.32}, "refractive_indices_for_light_polarised": {"at θ = 3° from z and φ = 171° from x": 1.745, "at θ = 87° from z and φ = −2° from x": 2.14, "at θ = 90° from z and φ = −92° from x": 2.812}}, "ground_state": {"method": "r²SCAN+rVV10", "program": "dft", "energy_above_hull_meV_per_atom": 62, "magnetic_order": "none"}, "notes_on_the_results": {"notes": ["The electrons' response keeps r²SCAN's own gap, which is about 1.2 eV on its k-mesh, though a mesh can miss the band edges. The cell is clamped, as above its acoustic resonances, so the part that a piezoelectric strain adds is left out.", "The remaining notes are on the crystal's structure and ground state.", "The crystal's relaxation moved far from the starting structure."]}, "run_times": {"this_property": ["r²SCAN DFPT Raman tensors and χ⁽²⁾ with their ground state (6 atoms, 80 k-points, 378-point k-mesh for the density and further k-points of its own for the field's response): 4.3 min on 16 vCPUs (AMD EPYC).", "r²SCAN+rVV10 finite-difference Γ-point phonons with their ground state (6 atoms, 144 k-points): 3.4 min on 16 vCPUs (Intel Xeon).", "r²SCAN DFPT permittivity and Born charges with their ground state (6 atoms, 144 k-points, further k-points of its own for the field's response): 61 s on 16 vCPUs (AMD EPYC).", "Together these used 2.3 vCPU-hours."]}}